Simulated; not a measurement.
{"formula": "Cs2NaFeF6", "space_group": "R-3m", "property": "phonon spectrum", "method": {"name": "harmonic phonons by finite displacements in r²SCAN+U", "program": "The DFT code for the forces and phonopy 4.13 for the interpolation, with our own scripts for the force constants and sums", "known_error": "In our tests of r²SCAN on magnetic insulators, mostly with a U, the highest optical frequency at Γ, without any longitudinal shift, was typically 1% from the measured one and at worst 35% (17 crystals), and the entropy, which lacks the spins' part, up to 22% too low (4)."}, "notes": ["The force constants are from frozen waves at 4 distinct wavevectors, on a superlattice that is at least 12 Å across.", "The LO–TO splitting is from Born charges and ε∞ found by perturbation theory with PBEsol+U, on the crystal as relaxed in PBEsol+U, with a U of 3.5 eV on Fe, so the longitudinal modes and the highest frequency are less sure than the rest.", "The optical frequencies at Γ are without the shift of the longitudinal modes.", "The sums over the modes are given whether or not the crystal survives to each temperature, and leave out anharmonicity, thermal expansion and the spins' part.", "The forces are those of its calculated ferrimagnetic order at 0 K.", "An instability between the calculated wavevectors could be missed, as could a weak one to a uniform strain.", "The Debye temperature is that of a Debye spectrum with the same mean frequency, and can lie far from the usual one, which rests on the sound waves.", "The dispersion's lines are in the reciprocal axes of the conventional cell, and run from Γ up to the wave that doubles the primitive cell. A point with * is interpolated, which is least sure for the lowest branches, and can make a real mode imaginary. At ζ = 0 the longitudinal modes have their shift for that direction.", "Wavevectors q are in the reciprocal axes of the conventional cell.", "The remaining notes are on the crystal's structure and ground state.", "In our tests on five chlorides and bromides, the gap in r²SCAN with a U was up to 1.5 eV too narrow. We have tested no fluoride, whose gap may be several eV too narrow.", "r²SCAN+U can choose the wrong magnetic order, or give one to a crystal that really has none."], "caution": "The crystal's structure or ground state is in some doubt; see the notes after the results.", "structure": {"cell": {"a": 6.259, "c": 30.426}, "sites": [["Cs", "6c", 0, 0, 0.1277], ["Cs", "6c", 0, 0, 0.2823], ["Na", "6c", 0, 0, 0.4034], ["Fe", "3a", 0, 0, 0], ["Fe", "3b", 0, 0, 0.5], ["F", "18h", 0.1433, 0.8567, 0.4614], ["F", "18h", 0.1483, 0.8517, 0.0365]], "relaxed_in": "r²SCAN+U (U = 2.5 eV on Fe)", "starting_structure": "a measured one from the Crystallography Open Database"}, "values": {"has_imaginary_modes": false, "highest_frequency_cm-1": 519, "optical_frequencies_at_gamma_cm-1": [55, 55, 55, 55, 59, 63, 73, 76, 76, 82, 89, 89, 94, 94, 98, 107, 107, 109, 128, 128, 131, 153, 158, 158, 169, 193, 193, 203, 203, 205, 205, 219, 230, 240, 240, 246, 250, 250, 255, 255, 271, 271, 277, 297, 302, 357, 357, 371, 371, 439, 439, 448, 448, 455, 500, 512, 513], "highest_longitudinal_frequency_at_gamma_cm-1": 517, "frequencies_at_zone_boundary_cm-1": {"q = (0, 0, 3/2)": [32, 32, 32, 32, 55, 55, 63, 63, 63, 64, 75, 75, 88, 88, 93, 93, 100, 106, 107, 107, 107, 116, 131, 131, 154, 158, 158, 169, 189, 189, 204, 204, 205, 205, 232, 238, 240, 240, 250, 250, 257, 257, 270, 270, 270, 279, 299, 313, 357, 357, 371, 371, 442, 442, 446, 446, 498, 510, 512, 519], "q = (0, 1/2, 1)": [50, 51, 52, 54, 58, 60, 62, 66, 66, 69, 76, 82, 87, 89, 90, 96, 102, 108, 110, 116, 116, 131, 133, 134, 151, 160, 162, 178, 182, 193, 201, 201, 204, 206, 219, 231, 232, 235, 249, 256, 258, 263, 274, 275, 283, 291, 294, 302, 356, 371, 376, 395, 439, 439, 448, 455, 478, 498, 502, 512], "q = (1/2, 0, 1/2)": [50, 52, 53, 58, 58, 59, 60, 67, 68, 69, 77, 84, 88, 89, 90, 96, 106, 107, 112, 113, 115, 123, 129, 132, 154, 162, 162, 179, 187, 188, 191, 203, 203, 206, 219, 232, 235, 239, 249, 259, 259, 260, 274, 277, 282, 285, 297, 298, 357, 370, 375, 391, 442, 446, 446, 470, 478, 487, 498, 512]}, "dispersion_cm-1": {"(ζ, 0, 0)": {"ζ = 0": [0, 0, 0, 55, 55, 55, 55, 59, 63, 73, 76, 76, 82, 89, 89, 94, 98, 100, 107, 109, 126, 128, 128, 131, 153, 158, 158, 169, 193, 197, 203, 203, 205, 212, 219, 230, 240, 240, 246, 250, 250, 255, 270, 271, 277, 280, 297, 302, 357, 357, 371, 371, 439, 448, 448, 455, 500, 505, 512, 513], "ζ = 3/4*": [39, 39, 47, 50, 57, 59, 62, 64, 68, 71, 73, 74, 88, 88, 92, 96, 101, 104, 107, 113, 113, 120, 131, 133, 155, 158, 160, 173, 189, 189, 202, 204, 204, 209, 221, 235, 237, 238, 250, 252, 256, 258, 267, 272, 282, 284, 298, 304, 357, 369, 370, 381, 442, 446, 449, 459, 490, 500, 501, 513], "ζ = 3/2": [50, 51, 52, 54, 58, 60, 62, 66, 66, 69, 76, 82, 87, 89, 90, 96, 102, 108, 110, 116, 116, 131, 133, 134, 151, 160, 162, 178, 182, 193, 201, 201, 204, 206, 219, 231, 232, 235, 249, 256, 258, 263, 274, 275, 283, 291, 294, 302, 356, 371, 376, 395, 439, 439, 448, 455, 478, 498, 502, 512]}, "(ζ, ζ, 0)": {"ζ = 0": [0, 0, 0, 55, 55, 55, 55, 59, 63, 73, 76, 76, 82, 89, 89, 94, 98, 100, 107, 109, 126, 128, 128, 131, 153, 158, 158, 169, 193, 197, 203, 203, 205, 212, 219, 230, 240, 240, 246, 250, 250, 255, 270, 271, 277, 280, 297, 302, 357, 357, 371, 371, 439, 448, 448, 455, 500, 505, 512, 513], "ζ = 1/3*": [51, 52, 55, 59, 60, 62, 64, 64, 65, 69, 73, 85, 85, 92, 97, 100, 107, 111, 112, 114, 115, 120, 130, 132, 157, 158, 163, 175, 183, 192, 197, 204, 205, 206, 219, 231, 234, 242, 242, 253, 254, 263, 278, 282, 287, 291, 291, 297, 365, 366, 380, 381, 440, 452, 457, 465, 473, 482, 498, 512], "ζ = 1/2": [50, 51, 52, 54, 58, 60, 62, 66, 66, 69, 76, 82, 87, 89, 90, 96, 102, 108, 110, 116, 116, 131, 133, 134, 151, 160, 162, 178, 182, 193, 201, 201, 204, 206, 219, 231, 232, 235, 249, 256, 258, 263, 274, 275, 283, 291, 294, 302, 356, 371, 376, 395, 439, 439, 448, 455, 478, 498, 502, 512]}, "(0, 0, ζ)": {"ζ = 0": [0, 0, 0, 55, 55, 55, 55, 59, 65, 73, 76, 76, 89, 89, 94, 94, 98, 102, 107, 107, 109, 128, 128, 132, 153, 158, 158, 169, 193, 193, 203, 203, 205, 205, 219, 240, 240, 246, 250, 250, 255, 255, 268, 271, 271, 280, 297, 313, 357, 357, 371, 371, 439, 439, 448, 448, 500, 507, 513, 517], "ζ = 3/4*": [17, 17, 32, 45, 45, 59, 61, 61, 64, 70, 75, 75, 89, 89, 94, 94, 99, 103, 107, 107, 108, 125, 130, 130, 154, 158, 158, 169, 191, 191, 203, 203, 205, 205, 224, 240, 240, 243, 250, 250, 256, 256, 269, 270, 270, 279, 298, 313, 357, 357, 371, 371, 440, 440, 447, 447, 498, 509, 512, 518], "ζ = 3/2": [32, 32, 32, 32, 55, 55, 63, 63, 63, 64, 75, 75, 88, 88, 93, 93, 100, 106, 107, 107, 107, 116, 131, 131, 154, 158, 158, 169, 189, 189, 204, 204, 205, 205, 232, 238, 240, 240, 250, 250, 257, 257, 270, 270, 270, 279, 299, 313, 357, 357, 371, 371, 442, 442, 446, 446, 498, 510, 512, 519]}}, "density_of_states": {"bin_width_cm-1": 40, "percent_of_modes": [1, 18, 16, 8, 8, 12, 11, 7, 1, 5, 0, 7, 6]}, "mean_frequency_cm-1": 213, "mean_frequency_by_element_cm-1": {"Cs": 67, "Na": 209, "Fe": 279, "F": 252}, "debye_temperature_of_the_mean_frequency_K": 409, "widest_gap_cm-1": 44, "branch_groups": [{"branches": 24, "range_cm-1": [0, 138], "kinetic_energy_percent": {"Cs": 50, "F": 39}}, {"branches": 10, "range_cm-1": [151, 212], "kinetic_energy_percent": {"F": 68, "Na": 30}}, {"branches": 14, "range_cm-1": [219, 313], "kinetic_energy_percent": {"F": 72, "Na": 16, "Fe": 11}}, {"branches": 4, "range_cm-1": [356, 395], "kinetic_energy_percent": {"F": 98}}, {"branches": 8, "range_cm-1": [439, 519], "kinetic_energy_percent": {"F": 72, "Fe": 27}}], "zero_point_energy_meV_per_atom": 39.7, "vibrational_free_energy_meV_per_atom": {"50 K": 39, "100 K": 35, "200 K": 17, "298 K": -11, "600 K": -138, "1000 K": -364}, "vibrational_entropy_J_per_K_mol_atoms": {"50 K": 4.2, "100 K": 11.2, "200 K": 23.0, "298 K": 31.4, "600 K": 47.8, "1000 K": 60.3}, "isochoric_heat_capacity_J_per_K_mol_atoms": {"50 K": 7.1, "100 K": 13.6, "200 K": 19.9, "298 K": 22.3, "600 K": 24.2, "1000 K": 24.7}, "isochoric_specific_heat_at_298_K_J_per_g_K": 0.486, "mean_on_site_force_constant_N_per_m": {"Cs": 39, "Na": 64, "Fe": 336, "F": 90}, "rms_displacement_along_one_axis_at_298_K_Å": {"Cs": 0.127, "Na": 0.114, "Fe": 0.095, "F": 0.133}, "rms_displacement_along_one_axis_at_0_K_Å": {"Cs": 0.046, "Na": 0.063, "Fe": 0.043, "F": 0.07}, "rms_displacement_by_axis_at_298_K_Å": {"Cs": {"c": 0.135, "perpendicular to c": 0.123}, "Na": {"c": 0.109, "perpendicular to c": 0.117}, "Fe": {"c": 0.093, "perpendicular to c": 0.097}, "F": {"c": 0.133, "perpendicular to c": 0.133}}}, "ground_state": {"method": "r²SCAN+U", "program": "dft", "energy_above_hull_meV_per_atom": 0, "magnetic_order": "ferrimagnetic", "kind_of_order_is_decided_in_this_method": false}, "notes_on_the_results": {"notes": ["The zone's boundary is listed only where a wave doubles the cell. The softest mode there has 59% of its kinetic energy on Cs, 23% on F and 11% on Fe, and moves the atoms mostly perpendicular to c.", "The remaining notes are on the crystal's structure and ground state.", "The magnetic order is undecided, since the lowest states are too close to rank with confidence. Its opposed Fe moments are equal, as in an antiferromagnet, and it counts as ferrimagnetic only because no symmetry relates their sites."]}, "run_times": {"this_property": ["r²SCAN+U single point (20 atoms, 32 k-points, spin-polarised): 20 s on 4 vCPUs (AMD EPYC).", "r²SCAN+U single point, 64 runs (spin-polarised): from 12 s (20 atoms, 32 k-points) to 53 s (40 atoms, 16 k-points) on 16 vCPUs, summing to 28 min.", "PBEsol+U single point, 2 runs (20 atoms, spin-polarised): 10 s (32 k-points) and 16 s (108 k-points) on 4 vCPUs (AMD EPYC).", "PBEsol+U relaxation (20 atoms, 32 k-points, spin-polarised, 5 steps): 9 s on 16 vCPUs (Intel Xeon).", "PBEsol+U single point with band energies, 2 runs (20 atoms, 108 k-points, spin-polarised): 15 s (bands at 40 k-points) and 19 s (bands at 46 k-points) on 16 vCPUs (AMD EPYC).", "PBEsol+U DFPT permittivity and Born charges with their ground state (20 atoms, 32 k-points, further k-points of its own for the field's response, spin-polarised): 35 s on 16 vCPUs (AMD EPYC).", "phonopy, phonon spectrum and thermal properties from given force constants (20 atoms): 6 s on 4 vCPUs (AMD EPYC).", "phonopy, phonon density of states from given force constants (20 atoms): 4 s on 4 vCPUs (AMD EPYC).", "phonopy, phonon dispersion from given force constants (20 atoms): 2 s on 4 vCPUs (AMD EPYC).", "Together these used 7.8 vCPU-hours."]}}